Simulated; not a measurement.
{"formula": "Ru2MoGa", "space_group": "P4/mmm", "property": "electric field gradients and quadrupole couplings", "method": {"name": "r²SCAN", "program": "dft", "known_error": "In our tests on 74 crystals, 83 quadrupole couplings of various elements lay typically 10% from the measured ones, and within 25% four times in five, though small ones can be far off."}, "notes": ["The gradients are for atoms at rest. Vzz is the tensor's principal value of largest size. A coupling is the size of eQVzz/h, for the isotope's tabulated quadrupole moment Q (Stone, IAEA, INDC(NDS)-0833, 2021)."], "caution": "Some of these results are doubtful; see the notes after them.", "structure": {"cell": {"a": 2.984, "c": 6.291}, "sites": [["Ru", "2g", 0, 0, 0.2607], ["Mo", "1c", 0.5, 0.5, 0], ["Ga", "1d", 0.5, 0.5, 0.5]], "relaxed_in": "r²SCAN", "starting_structure": "a calculated one from the Alexandria database"}, "values": {"sites": {"Ru": {"Vzz_1e21_V_per_m2": 1.81, "asymmetry": 0.0, "isotope": "101Ru", "quadrupole_coupling_size_MHz": 20.1, "highest_NQR_line_MHz": 6.03}, "Mo": {"Vzz_1e21_V_per_m2": 6.54, "asymmetry": 0.0, "isotope": "95Mo", "quadrupole_coupling_size_MHz": 3.48, "highest_NQR_line_MHz": 1.04}, "Ga": {"Vzz_1e21_V_per_m2": -2.54, "asymmetry": 0.0, "Vzz_axis": "along c", "isotope": "69Ga", "quadrupole_coupling_size_MHz": 10.5, "highest_NQR_line_MHz": 5.26}}}, "ground_state": {"method": "r²SCAN", "program": "dft", "energy_above_hull_meV_per_atom": 30, "magnetic_order": "none"}, "notes_on_the_results": {"notes": ["By Löwdin's projections, Ga's p orbital along the axis of Vzz holds 0.85 electrons, and the two across it 0.73 each on average. These counts move charge from anions to cations, so they compare only between sites with like neighbours, and to about 0.03 electron. In our tests an imbalance of under 0.2 electron followed the gradient poorly.", "At Ru and Mo, a coarser mesh of k-points may change the gradient by up to a quarter, or by 0.04 × 10²¹ V/m² where it is small."]}, "run_times": {"this_property": ["r²SCAN single point with electric field gradients (4 atoms, 17,496 k-points): 13 s on 16 vCPUs (AMD EPYC).", "r²SCAN single point with electric field gradients (4 atoms, 6,498 k-points): 17 s on 4 vCPUs (AMD EPYC).", "r²SCAN single point (4 atoms, 3,584 k-points): 14 s on 4 vCPUs (AMD EPYC).", "Together these used 5.5 vCPU-minutes."]}}